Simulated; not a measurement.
{"formula": "LaCo5", "space_group": "P6/mmm", "property": "surface energy and work function", "of": {"face": "(1 0 -1 0)", "terminations": ["Co, with 2 Co at 0.74 Å beneath it as cut", "LaCo, with Co at 1.48 Å beneath it as cut"]}, "method": {"name": "r²SCAN on a slab", "program": "dft", "known_error": "In our r²SCAN tests on four faces of Fe and Ni, work functions were 0.25 to 1.0 eV too low, and Fe's mean surface energy matched measurement; other magnets' are untested."}, "notes": ["The slab was started in the crystal's magnetic order, and no other was tried at the face.", "The surface stress is rough: in our test on one face of a metal, it went from 0.8 to 1.9 N/m with the mesh and the thickness.", "The moments are sizes, for each element's outermost atoms, however deep those lie. Each is within a sphere whose radius is about 0.4 of its atom's shortest bond, so a change in that bond at the face changes the value by that alone.", "The cut breaks 35.4 La–Co (2.97 to 3.21 Å) and 25.3 Co–Co (2.43 to 2.97 Å) bonds per nm², for the two new faces together.", "The slab's two sides differ, so its energy and stress are their means, and any pair of numbers is in the order of the terminations.", "The slab is bare and stoichiometric. A learned potential (PET-OMat) chose its cut and starting positions, from which r²SCAN relaxed it, with its middle held. A reconstruction may have been missed, and no other thickness was tried.", "The remaining notes are on the crystal's structure and ground state.", "A real form can lie above another if it is made at high pressure or temperature. DFT can also misrank two forms, as r²SCAN puts rutile above anatase, and hcp Co above bcc.", "r²SCAN puts the magnetic metals Cr, Fe and Co too low in energy beside many of their compounds, so one that has been made can seem unstable, most of all where that element is among its competing phases.", "r²SCAN can give a metal moments that are too large, or that the real one lacks, and can choose the wrong order."], "caution": "Some of these results are doubtful; see the notes after them.", "structure": {"cell": {"a": 5.142, "c": 3.844}, "sites": [["La", "1a", 0, 0, 0], ["Co", "2c", "1/3", "2/3", 0], ["Co", "3g", 0.5, 0, 0.5]], "relaxed_in": "r²SCAN", "starting_structure": "a measured one from the Crystallography Open Database", "slab": {"atoms": 18, "thickness_A": 13.4, "surface_cell": {"a": 3.84, "b": 5.14, "gamma": 90.0}}}, "values": {"mean_surface_energy_J_per_m2": 1.51, "work_function_eV": [4.83, 2.65], "mean_tensile_surface_stress_averaged_over_directions_N_per_m": 2.0, "outer_atoms_move_out_from_slab_middle_A": [{"Co": -0.12}, {"Co": -0.28, "La": 0.08}], "moment_within_spheres_of_topmost_atoms_μB": [{"Co": 2.05}, {"Co": 1.87}], "their_moment_within_spheres_in_the_crystal_μB": [{"Co": 1.85}, {"Co": 1.83}]}, "ground_state": {"method": "r²SCAN", "program": "dft", "energy_above_hull_meV_per_atom": 80, "magnetic_order": "ferromagnetic"}, "notes_on_the_results": {"notes": ["Those differ slightly, which adds to the error of any difference between the runs, and can by itself fail a check.", "The remaining notes are on the crystal's structure and ground state.", "The search of magnetic orders also led to another form, with space group Cmmm and 14.74 Å³ per atom, which is 14 meV per atom lower.", "Another structure of this formula, one from the Materials Project in space group Imma, lies 15 meV per atom below the crystal."]}, "run_times": {"this_property": ["The learned potential PET-OMat, first guess at the structure, which DFT may not use (6 atoms): 7 s on 4 vCPUs (AMD EPYC).", "The learned potential PET-OMat, screening and relaxations of candidate slabs, 3 runs (at most 96 atoms): from 65 s (1 face) to 6.3 min (12 faces) on 16 vCPUs (AMD EPYC), summing to 9.1 min.", "r²SCAN relaxation in a fixed cell, 3 runs (spin-polarised, cell with vacuum): from 85 s (18 atoms, 80 k-points, 6 steps) to 9.6 min (48 atoms, 24 k-points, 9 steps) on 16 vCPUs (AMD EPYC), summing to 14 min.", "r²SCAN single point, 5 runs (spin-polarised): from 70 s (6 atoms, 2,783 k-points) to 7.2 min (48 atoms, 54 k-points, cell with vacuum) on 16 vCPUs (AMD EPYC), summing to 15 min.", "r²SCAN single point (6 atoms, 2,475 k-points, spin-polarised): 3.1 min on 4 vCPUs (AMD EPYC).", "r²SCAN relaxation in a fixed cell (18 atoms, 64 k-points, spin-polarised, cell with vacuum, 4 steps): 3.6 min on 16 vCPUs (AMD EPYC).", "r²SCAN single point (18 atoms, 121 k-points, spin-polarised, cell with vacuum): 1.8 min on 16 vCPUs (AMD EPYC).", "r²SCAN single point (6 atoms, 2,057 k-points, spin-polarised): 73 s on 4 vCPUs (AMD EPYC).", "Together these used 12 vCPU-hours.", "These runs were for 4 cuts of its faces together."]}}